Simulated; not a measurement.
{"formula": "Sc4CS3", "space_group": "Cmmm", "property": "relaxed structure and formation energy", "method": {"name": "r²SCAN", "program": "dft", "known_error": "On compounds other than oxides and halides in our tests, it missed measured formation enthalpies by 0.06 eV per atom and volumes by 1.6% on average. Its competing phases and elements may have used any of our builds. Put on one zero, their energies agreed within 0.13 meV per atom in nine of ten, but about one magnetic run in fifty ended in another state."}, "notes": ["A learned potential took the relaxation's first steps, and DFT finished it. No distortion of lower symmetry was looked for, except any that an order of spins or orbitals brings, so the crystal may be unstable against one.", "The hull is built from a list of measured and predicted phases of these elements, in the same method. Most of those were relaxed by a learned potential and then loosely by DFT, which in a few left the potential's cell as it was.", "In our tests the cohesive energies of 22 transition metals missed by 0.4 eV per atom on average, and a compound carries its elements' errors in proportion.", "The states at the Fermi level are averaged over about 0.1 eV.", "A label such as Sc1 counts that element's sites, in the structure's order.", "The formation energy is relative to hcp Sc (ferromagnetic in r²SCAN, unlike the real metal; the moments lower that metal by about 40 meV per Sc atom), graphite and orthorhombic S₈.", "Our list of phases has no other structure of this formula, so none was compared."], "structure": {"cell": {"a": 7.284, "b": 10.204, "c": 3.557}, "sites": [["Sc", "4g", 0.2844, 0, 0], ["Sc", "4j", 0, 0.2733, 0.5], ["C", "2c", 0.5, 0, 0.5], ["S", "2d", 0, 0, 0.5], ["S", "4e", 0.25, 0.25, 0]], "relaxed_in": "r²SCAN", "before_relaxation": {"source": "a calculated one from the Alexandria database", "space_group": "Cmmm", "cell": {"a": 7.304, "b": 10.226, "c": 3.562}, "sites": [["Sc", "4g", 0.2846, 0, 0], ["Sc", "4j", 0, 0.2733, 0.5], ["C", "2c", 0.5, 0, 0.5], ["S", "2d", 0, 0, 0.5], ["S", "4e", 0.25, 0.25, 0]]}}, "values": {"formation_energy_eV_per_atom": -1.859, "energy_above_hull_meV_per_atom": 9, "cohesive_energy_eV_per_atom": 5.93, "band_gap_eV": 0.0, "states_at_fermi_level_per_eV_per_atom": 0.31, "unenhanced_sommerfeld_coefficient_mJ_per_K2_per_mol_of_atoms": 0.74, "density_g_per_cm3": 3.62, "volume_Å3_per_atom": 16.52, "magnetic_order": "none", "dimensions_of_bonding": 3, "is_polar": false, "nearest_neighbours_Å": {"Sc–C": 2.31, "Sc–S": 2.56}, "neighbours": {"Sc1": "2 C at 2.37 Å, 4 S (2 at 2.56 and 2 at 2.73 Å) and 7 Sc (1 at 3.14, 4 at 3.31 and 2 at 3.56 Å) [ScC₂S₄ octahedron, angles 81 to 97°]", "Sc2": "1 C at 2.31 Å, 5 S (4 at 2.56 and 1 at 2.79 Å) and 8 Sc (4 at 3.31, 2 at 3.56 and 2 at 3.67 Å) [ScCS₅ octahedron, angles 85 to 95°]", "C": "6 Sc (2 at 2.31 and 4 at 2.37 Å)", "S1": "6 Sc (4 at 2.73 and 2 at 2.79 Å)", "S2": "6 Sc at 2.56 Å"}, "lowest_mixture_of_other_formulas": [{"formula": "Sc6CS5", "space_group": "C2/m", "share_of_atoms": 0.5, "formation_energy_eV_per_atom": -1.96, "structure_is_from": "Alexandria"}, {"formula": "Sc3CS2", "space_group": "C2/m", "share_of_atoms": 0.5, "formation_energy_eV_per_atom": -1.777, "structure_is_by_analogy": true}], "energy_above_that_mixture_meV_per_atom": 9}, "notes_on_the_results": {"notes": ["Through its 2 C and 4 S, Sc1 shares edges with 12 Sc, and corners with 6 Sc (Sc–C/S–Sc 180°). Through its 1 C and 5 S, Sc2 shares edges with 12 Sc, and corners with 6 Sc (Sc–C/S–Sc 180°).", "The relaxed crystal is itself among the listed phases, one from Alexandria.", "No lower state came from starting with parallel spins."]}, "run_times": {"relaxation_and_ground_state": ["The learned potential PET-MAD, first guess at the structure, which DFT may not use (8 atoms): 15 s on 4 vCPUs (AMD EPYC).", "r²SCAN single point, 5 runs (8 atoms): from 6 s (240 k-points, light settings) to 14 s (80 k-points, spin-polarised) on 4 vCPUs (AMD EPYC), summing to 50 s.", "r²SCAN relaxation, 2 runs (8 atoms): 6 s (288 k-points, 5 steps) and 9 s (704 k-points, 4 steps) on 16 vCPUs (AMD EPYC).", "r²SCAN single point with band energies (8 atoms, 336 k-points, bands at 272 k-points): 7 s on 16 vCPUs (AMD EPYC).", "Together these used 10 vCPU-minutes."]}}